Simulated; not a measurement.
{"formula": "In3SbS2", "space_group": "Pmn2_1", "property": "band gap", "method": {"name": "HSE06, without phonons or spin–orbit coupling, but for the values that name the coupling", "program": "dft", "known_error": "In our tests HSE06 closed several narrow gaps, of up to 0.3 eV, and an optical one of 0.75 eV. A zero can also be false where the real crystal has a lower symmetry."}, "notes": ["The calculation keeps the crystal's symmetry, so it could miss a gap that needs orbitals or charges to order, or atoms to pair."], "structure": {"cell": {"a": 4.13, "b": 17.005, "c": 4.192}, "sites": [["In", "2a", 0, 0.0777, 0], ["In", "2a", 0, 0.4223, 0.0525], ["In", "2a", 0, 0.7422, 0.0868], ["Sb", "2a", 0, 0.2458, 0.091], ["S", "2a", 0, 0.5788, 0.0844], ["S", "2a", 0, 0.9282, 0.0879]], "relaxed_in": "r²SCAN+rVV10", "starting_structure": "a calculated one from the Alexandria database"}, "values": {"band_gap_eV": 0.0, "band_gap_with_spin_orbit_eV": 0.0}, "ground_state": {"method": "r²SCAN+rVV10", "program": "dft", "energy_above_hull_meV_per_atom": 101, "band_gap_eV": 0.0, "band_gap_with_spin_orbit_eV": 0.0, "magnetic_order": "none"}, "notes_on_the_results": {"notes": ["When HSE06 is made self-consistent with spin–orbit coupling, there is still no gap."]}, "run_times": {"this_property": ["HSE06 single point with band energies (12 atoms, 50 k-points, bands at 11 k-points): 3.5 min on 16 vCPUs (AMD EPYC).", "r²SCAN+SOC single point with band energies (12 atoms, 98 k-points, with a search for the band edges over many further k-points): 41 s on 16 vCPUs (AMD EPYC).", "HSE06+SOC single point with band energies (12 atoms, 50 k-points, bands at 3 k-points): 14 min on 32 vCPUs (AMD EPYC).", "r²SCAN single point, 2 runs (12 atoms): 10 s (32 k-points) and 41 s (288 k-points) on 4 vCPUs (AMD EPYC).", "r²SCAN single point with band energies (12 atoms, 160 k-points, bands at 164 k-points): 19 s on 16 vCPUs (AMD EPYC).", "Together these used 8.8 vCPU-hours."]}}